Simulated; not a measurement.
{"formula": "Nd3Co3Ga", "space_group": "Cmcm", "property": "magnetic moments under pressure", "method": {"name": "r²SCAN, from cells of slightly less and more volume with the shape and atoms relaxed, at 0 K", "program": "our DFT code", "known_error": "In our tests of r²SCAN on three strongly magnetic metals, the net moment's fall with pressure was within 12% of the measured one in two of them, but three times too small in YFe₂, and in 29 crystals whose d ln m/d ln V was 1 or more, another meta-GGA found no magnetic order in half, and typically differed by a factor of two in the rest; none of those tests used our PAW files with 4f in the core."}, "notes": ["The remaining notes are on the crystal's structure and ground state.", "Nd is calculated as trivalent, with its 4f electrons held in the core, so their moment and levels are left out. Its PAW file is pslibrary's, regenerated with an added f projector that was set by agreement with VASP.", "r²SCAN puts the magnetic metals Cr, Fe and Co too low in energy beside many of their compounds, so one that has been made can seem unstable, most of all where that element is among its competing phases.", "r²SCAN can give a metal moments that are too large, or that the real one lacks, and can choose the wrong order."], "caution": "The crystal's structure or ground state is in some doubt; see the notes after the results.", "structure": {"cell": {"a": 4.307, "b": 10.706, "c": 12.68}, "sites": [["Nd", "4c", 0, -0.0216, 0.25], ["Nd", "8f", 0, 0.267, 0.1067], ["Co", "4c", 0, 0.6556, 0.25], ["Co", "8f", 0, 0.4369, 0.5852], ["Ga", "4a", 0, 0, 0]], "relaxed_in": "r²SCAN", "starting_structure": "a calculated one from the Materials Project"}, "values": {"log_moment_slope_with_log_volume": 1.52, "hydrostatic_bulk_modulus_GPa": 67.7}, "ground_state": {"method": "r²SCAN", "program": "our DFT code", "energy_above_hull_meV_per_atom": 62, "magnetic_order_without_4f_moments": "antiferromagnetic"}, "notes_on_the_results": {"notes": ["With 2% less and more volume (steps of 0.02 in ln V), and the shape and atoms relaxed, in the same magnetic order, the pressure changes by +1.41 and −1.30 GPa, which is a bulk modulus of 67.7 GPa. Each 1% of volume changes a by 0.23%, b by 0.48% and c by 0.30%.", "The integral of the spin density's size, which is 0.93 μB per atom, changes by −3.08% when squeezed and by +2.99% when stretched, so d ln m/d ln V is 1.52.", "The remaining notes are on the crystal's structure and ground state.", "The crystal's relaxation moved far from the starting structure."]}, "run_times": {"this_property": ["Our DFT code, r²SCAN relaxation in a fixed cell, 8 runs (28 atoms, 162 k-points, spin-polarised): from 2.8 min (3 steps) to 5.1 min (4 steps) on 16 vCPUs (Intel Xeon), summing to 29 min."]}}